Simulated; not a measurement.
{"formula": "CaIrO3", "space_group": "Cmcm", "property": "relaxed structure and ground state", "method": {"name": "HSEsol", "program": "dft", "in_general": "The crystal is relaxed with density functional theory in a plane-wave PAW code, using HSEsol, a hybrid of PBEsol with a quarter of exact exchange at short range, with spin. DFT starts from a learned potential's guess (PET-MAD or PET-OMat) where that lies near the starting structure, and from the starting structure too where the guess goes far. A few collinear magnetic orders are tried wherever a moment survives, and the relaxation keeps the starting symmetry unless such an order lowers it. All this is at 0 K, for perfectly ordered crystals, without zero-point energy, spin–orbit coupling, a Hubbard U or long-range dispersion forces. Here r²SCAN relaxes each crystal first and searches its magnetic orders. HSEsol then relaxes it again on a coarser k-mesh, and its energy is corrected to the usual mesh by the change that r²SCAN shows between the two. In HSE06, where we tested it, that leaves an error of about 2 meV per atom in an insulator, and up to 20 in a metal. Where both functionals give a crystal no moments and a gap of over 0.15 eV, and r²SCAN shows that the coarser mesh displaces its structure, that is corrected in the same way.", "caveats": ["HSEsol keeps HSE06's screening length, which HSE06's authors chose partly by its agreement with 13 solids' measured band gaps, and this crystal may have been among them."]}, "caution": "Some of these results are doubtful; see the notes after them.", "structure": {"cell": {"a": 3.141, "b": 9.731, "c": 7.172}, "sites": [["Ca", "4c", 0, 0.2477, 0.25], ["Ir", "4a", 0, 0, 0], ["O", "4c", 0, 0.9217, 0.25], ["O", "8f", 0, 0.3752, 0.549]], "relaxed_in": "HSEsol", "starting_structure": "a measured one from the Crystallography Open Database", "before_relaxation": {"space_group": "Cmcm", "cell": {"a": 3.136, "b": 9.884, "c": 7.299}, "sites": [["Ca", "4c", 0, 0.2504, 0.25], ["Ir", "4a", 0, 0, 0], ["O", "4c", 0, 0.925, 0.25], ["O", "8f", 0, 0.3728, 0.5504]]}}, "values": {"volume_Å3_per_atom": 10.96, "density_g_per_cm3": 8.49, "formation_energy_eV_per_atom": -1.825, "band_gap_eV": 1.2, "least_direct_gap_eV": 1.41, "magnetic_order": "antiferromagnetic", "net_spin_moment_μB_per_formula_unit": 0.0, "largest_atomic_spin_moment_μB": 0.46}, "measured": ["Measured at 293 K: a = 3.136 Å, b = 9.884 Å and c = 7.299 Å (Martin et al., American Mineralogist, 2007; COD 9010357). The relaxed volume is 3.1% smaller. In the measured cell, the relaxed fractional coordinates put every atom within 0.04 Å of its measured place."], "notes_on_the_results": {"notes": ["Relaxed CaIrO₃: space group Cmcm, 10 atoms in the primitive cell, 10.96 Å³ per atom, 8.49 g/cm³", "Neighbours: Ca has 8 O (2 at 2.31, 4 at 2.44 and 2 at 2.48 Å) [1 more O at 3.17 Å]. Ir has 6 O (2 at 1.95 and 4 at 2.02 Å) [IrO₆ octahedron, angles 78 to 102°]. O1 has 2 Ir at 1.95 Å (134° apart) and 2 Ca at 2.31 Å. O2 has 2 Ir at 2.02 Å (102° apart) and 3 Ca (2 at 2.44 and 1 at 2.48 Å). The shortest Ca–Ir distance is 3.00 Å, Ca–Ca 3.14 Å and Ir–Ir 3.14 Å.", "Formation energy: −1.825 eV per atom, from fcc Ca (space group Fm-3m), fcc Ir (space group Fm-3m) and O₂ molecules.", "Magnetism: undecided, since HSEsol can't rank its best parallel and opposed orders. The results here are for the one that is antiferromagnetic, with no net moment. Spins are opposed in all of the Ir–Ir pairs at 3.14 Å and in all at 3.59 Å. The spins form alternating (112) layers, 2.3 Å apart. The moments within atomic spheres, whose radii are about 0.4 of each atom's shortest bond and so grow with it, are Ir ±0.46 μB. r²SCAN's lowest order has no gap, so the orders were also searched in r²SCAN with a U, and its best with opposed spins was then relaxed in HSEsol, as were parallel spins. In HSEsol it lies 63 meV per Ir below them, give or take 100 on these k-meshes, which is too little to rank them. The order that can't be ranked against this one has a net moment. Only one of the two has a gap, so they may differ in the state of their orbitals and not just in the coupling of their spins. So that difference isn't given as the energy between orders. In r²SCAN itself, the best order with opposed spins lies 2.2 meV per Ir below parallel spins.", "HSEsol began from r²SCAN's result, and ran on a coarser k-mesh. r²SCAN makes this crystal a metal, unlike HSEsol, so it can't correct the energy for that mesh, which may leave it off by a few meV per atom.", "r²SCAN had relaxed the crystal to 11.30 Å³ per atom.", "The first relaxation, in r²SCAN, ended with no gap, so HSEsol was also started from the starting structure. That start ended within 4 meV per atom of the first, which is too near to rank them on these k-meshes. The first one's result is given.", "Band gap (HSEsol): 1.20 eV, indirect. The least direct gap is 1.41 eV. That is in the zone of the magnetic cell, which is twice as large as the crystal's primitive cell and folds its bands. On this structure r²SCAN has no gap."]}, "run_times": {"this_calculation": ["r²SCAN single point, 32 runs: from 5 s (10 atoms, 162 k-points, light settings) to 6.2 min (20 atoms, 432 k-points, spin-polarised) on 4 vCPUs, summing to 19 min.", "r²SCAN single point, 21 runs (spin-polarised): from 8 s (20 atoms, 96 k-points, light settings) to 76 s (20 atoms, 432 k-points) on 16 vCPUs, summing to 8.0 min.", "r²SCAN relaxation, 4 runs (spin-polarised): from 28 s (10 atoms, 400 k-points, 6 steps) to 83 s (20 atoms, 192 k-points, 5 steps) on 4 vCPUs, summing to 3.3 min.", "r²SCAN relaxation (20 atoms, 180 k-points, spin-polarised, 11 steps): 40 s on 16 vCPUs (AMD EPYC).", "r²SCAN relaxation (20 atoms, 432 k-points, spin-polarised, 4 steps): 4 s on one H100 GPU.", "r²SCAN+U single point, 34 runs: from 6 s (10 atoms, 162 k-points, light settings) to 32 s (20 atoms, 80 k-points, spin-polarised, light settings) on 4 vCPUs, summing to 6.2 min.", "r²SCAN+U single point, 10 runs (spin-polarised): from 6 s (20 atoms, 72 k-points, light settings) to 20 s (20 atoms, 96 k-points, light settings) on 16 vCPUs (AMD EPYC), summing to 1.9 min.", "r²SCAN+U search for the lowest filling of the orbitals, 4 runs (spin-polarised, light settings): from 9 s (20 atoms, 12 k-points) to 55 s (10 atoms, 24 k-points) on 4 vCPUs (AMD EPYC), summing to 2.0 min.", "r²SCAN+U single point (20 atoms, 80 k-points, spin-polarised, light settings): 14 s on 4 vCPUs (AMD EPYC).", "HSEsol single point, 8 runs (20 atoms, 96 k-points, spin-polarised): 3.5 to 12 min each on 32 vCPUs, summing to 58 min.", "HSEsol single point, 4 runs (10 atoms, 192 k-points, spin-polarised): 99 s to 2.0 min each on 16 vCPUs (AMD EPYC), summing to 7.3 min.", "PBEsol+U single point, 5 runs (20 atoms, 15 k-points, spin-polarised): 7 to 39 s each on 4 vCPUs (AMD EPYC), summing to 82 s.", "PBEsol+U search for the lowest filling of the orbitals, 6 runs (spin-polarised, light settings): from 15 s (10 atoms, 24 k-points) to 3.1 min (20 atoms, 15 k-points) on 4 vCPUs (AMD EPYC), summing to 7.3 min.", "PBEsol+U single point, 19 runs (spin-polarised): from 3 s (10 atoms, 24 k-points) to 30 s (20 atoms, 15 k-points) on 4 vCPUs, summing to 3.1 min.", "HSEsol relaxation, 4 runs (20 atoms, 96 k-points, spin-polarised, 6 steps): 26 to 32 min each on 32 vCPUs, summing to 1.9 h.", "HSEsol relaxation, 2 runs (10 atoms, 192 k-points, spin-polarised): 7.4 min (5 steps) and 12 min (6 steps) on 16 vCPUs.", "r²SCAN single point with band energies (20 atoms, 400 k-points, bands at 309 k-points, spin-polarised): 83 s on 16 vCPUs (AMD EPYC).", "HSEsol single point with band energies (20 atoms, 72 k-points, bands at 7 k-points, spin-polarised): 8.5 min on 16 vCPUs (AMD EPYC).", "Together these used 107 vCPU-hours and 4 s of an H100."]}}